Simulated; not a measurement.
{"formula": "YRh2Sb", "space_group": "P2_1/m", "property": "electric field gradients and quadrupole couplings", "method": {"name": "r²SCAN", "program": "dft", "known_error": "In our tests on 74 crystals, 83 quadrupole couplings of various elements lay typically 10% from the measured ones, and within 25% four times in five, though small ones can be far off."}, "notes": ["The gradients are for atoms at rest. Vzz is the tensor's principal value of largest size. A coupling is the size of eQVzz/h, for the isotope's tabulated quadrupole moment Q (Stone, IAEA, INDC(NDS)-0833, 2021). A site's number counts its element's sites in the structure's order.", "Spin–orbit coupling is left out, which can move the gradients at and beside Sb. In our tests it moved some heavy elements' by next to nothing, and Bi's in Bi₂Se₃ by over half."], "caution": "Some of these results are doubtful; see the notes after them.", "values": {"sites": {"Y": {"Vzz_1e21_V_per_m2": -3.22, "asymmetry": 0.47}, "Rh1": {"Vzz_1e21_V_per_m2": 7.61, "asymmetry": 0.81}, "Rh2": {"Vzz_1e21_V_per_m2": 1.66, "asymmetry": 0.87}, "Sb": {"Vzz_1e21_V_per_m2": 9.34, "asymmetry": 0.02, "Vzz_axis": "at 41° to its shortest bond (to Rh)", "isotope": "121Sb", "quadrupole_coupling_size_MHz": 123, "highest_NQR_line_MHz": 36.8}}}, "structure": {"cell": {"a": 5.236, "b": 4.585, "c": 6.366, "beta": 97.71}, "sites": [["Y", "2e", 0.1833, 0.25, 0.2189], ["Rh", "2e", 0.6623, 0.25, 0.0514], ["Rh", "2e", 0.686, 0.25, 0.5007], ["Sb", "2e", 0.2774, 0.25, 0.7218]], "relaxed_in": "r²SCAN", "starting_structure": "a calculated one from the Alexandria database"}, "ground_state": {"method": "r²SCAN", "program": "dft", "energy_above_hull_meV_per_atom": 74, "magnetic_order": "none"}, "notes_on_the_results": {"notes": ["By Löwdin's projections, Sb's p orbital along the axis of Vzz holds 1.14 electrons, and the two across it 1.16 each on average. These counts move charge from anions to cations, so they compare only between sites with like neighbours, and to about 0.03 electron. In our tests an imbalance of under 0.2 electron followed the gradient poorly.", "At Y, Rh1 and Rh2, a coarser mesh of k-points may change the gradient by up to a quarter, or by 0.04 × 10²¹ V/m² where it is small.", "Where the asymmetry is near 1, Vzz's sign and axis say little."]}, "run_times": {"this_property": ["r²SCAN single point with electric field gradients, 2 runs (8 atoms): 26 s (1,200 k-points) and 35 s (2,574 k-points) on 16 vCPUs (Intel Xeon).", "r²SCAN single point (8 atoms, 588 k-points): 25 s on 16 vCPUs (Intel Xeon).", "Together these used 23 vCPU-minutes."]}}